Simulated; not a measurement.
{"formula": "Eu3S4", "space_group": "I-43d", "property": "magnetic ground state among collinear orders", "method": {"name": "r²SCAN", "program": "dft", "known_error": "On compounds whose moments are Eu's in our tests, it told rightly whether a magnet has a net moment or is an antiferromagnet in 40 of 65, gave a net moment to 25 of the 51 antiferromagnets, and gave moments to all 6 that have no magnetic order. Its competing phases and elements may have used one too. Put on one zero, their energies agreed within 0.13 meV per atom in nine of ten, but about one magnetic run in fifty ended in another state."}, "notes": ["The moments are spins alone, and a site's is that within a sphere whose radius is about 0.4 of its atom's shortest bond.", "The polarisation is averaged over about 0.1 eV.", "r²SCAN can make the volume of a compound of divalent Eu 5% too small.", "r²SCAN can choose the wrong magnetic order in a metal."], "caution": "Some of these results are doubtful; see the notes after them.", "values": {"magnetic_order": "ferromagnetic", "kind_of_order_is_decided_in_this_method": true, "net_moment_μB_per_formula_unit": 19.0, "magnetisation_T": 1.4, "site_moments_μB": {"Eu": 6.47, "S": -0.19}, "spin_polarisation_at_fermi_level_percent": 100, "whole_band_gap_of_the_insulating_spin_eV": 3.32, "list_of_orders": [{"order": "parallel spins", "energy_meV_per_magnetic_atom": 0}, {"order": "spins opposed in half of the Eu–Eu pairs at 4.01 Å, half at 4.79 Å and half at 5.87 Å", "energy_meV_per_magnetic_atom": 26}, {"order": "spins opposed in 2/3 of the Eu–Eu pairs at 4.01 Å, half at 4.79 Å and 1/3 at 5.87 Å", "energy_meV_per_magnetic_atom": 26}, {"order": "spins opposed in half of the Eu–Eu pairs at 4.01 Å, all at 4.79 Å and half at 5.87 Å", "energy_meV_per_magnetic_atom": 27}]}, "structure": {"cell": {"a": 8.576}, "sites": [["Eu", "12a", 0.375, 0, 0.25], ["S", "16c", 0.0724, 0.0724, 0.0724]], "relaxed_in": "r²SCAN", "starting_structure": "a measured one from the Crystallography Open Database"}, "ground_state": {"method": "r²SCAN", "program": "dft", "energy_above_hull_meV_per_atom": 0}, "notes_on_the_results": {"notes": ["By their coarse meshes of k-points, the list's energies can be several meV off.", "Learned potentials relaxed some other structures of this formula and put them higher, and DFT didn't calculate them, so one may still be lower.", "The pairs that S bridges at over 140° are Eu–S–Eu at 5.87 Å (162°).", "This is the lowest state found from 13 collinear starts. The list's distances and energies, per Eu, are from rougher runs with fewer k-points, on the structure relaxed from parallel spins. With the two compared states relaxed and with the full k-points, the best other state lies 25 meV per Eu higher. The list leaves out further states, from +35 up.", "It is a half-metal, with its gap in the minority spin. r²SCAN puts europium's filled 4f states too high, which often closes a gap, and then makes its magnetic order and spin polarisation unreliable. In that functional the crystal's electrons nearly fill whole bands, so the real one may well be a semiconductor."]}}